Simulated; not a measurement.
{"formula": "Pd2CrSe6", "space_group": "C2/m", "property": "magnetocrystalline anisotropy and orbital moments", "method": {"name": "r²SCAN with spin–orbit coupling, in the projected form, by second variation, summed by tetrahedra", "program": "dft", "known_error": "On 20 ferromagnetic metals in our tests, given their measured structures and orders, it had the measured easy direction for 16 and the anisotropy constant within a factor of two for 10, but another order can reverse its sign. r²SCAN has no unique form for spins that can tilt. On 60 random magnets with small cells, in the DFT code but with smearing, older PAW data and coarser k-meshes, the spin–orbit part in its multicollinear form, which we trust less, differed from the projected form's by a median of 21%, and had the other sign for 6. In the projected form, second variation came within 10% of self-consistent runs for 56 of the 58 of those that had both."}, "notes": ["These values belong to the calculated collinear order, which may well not be the real one, and another order would have others.", "The anisotropy is for 0 K, and includes the dipolar energy. We haven't tested the orbital moments against measurements.", "An element's sites are numbered as they come in the structure.", "The remaining notes are on the crystal's structure and ground state.", "Without a U, r²SCAN+rVV10 can turn an insulating sulfide or selenide with moments into a metal, as r²SCAN did GaV₄S₈ in our tests, though most such metals had no gap in HSE06 either.", "r²SCAN+rVV10 can give a metal moments that are too large, or that the real one lacks, and can choose the wrong order."], "caution": "The crystal's structure or ground state is in some doubt; see the notes after the results.", "values": {"anisotropy_constant_MJ_per_m3": 0.54, "anisotropy_energy_meV_per_magnetic_atom": 0.65, "easy_axis": "[1 0 −0.12]", "hard_axis": "[0.62 0 1]", "direction_is_clear_of_the_k_point_error": true, "spin_magnetisation_T": 0.17, "orbital_moments_μB": {"spins along [1 0 −0.12]": {"Cr": -0.001, "Se1": -0.004, "Se2": 0.006, "Se3": 0.009}, "spins along b": {"Cr": -0.019, "Se1": -0.002, "Se2": 0.003, "Se3": 0.005}}}, "structure": {"cell": {"a": 10.995, "b": 3.759, "c": 11.061, "beta": 122.23}, "sites": [["Pd", "4i", 0.3348, 0, 0.6694], ["Cr", "2a", 0, 0, 0], ["Se", "4i", 0.0996, 0, 0.4354], ["Se", "4i", 0.2395, 0, 0.2318], ["Se", "4i", 0.4278, 0, 0.0998]], "relaxed_in": "r²SCAN+rVV10", "starting_structure": "a calculated one from the Alexandria database"}, "ground_state": {"method": "r²SCAN+rVV10", "program": "dft", "energy_above_hull_meV_per_atom": 44, "magnetic_order": "ferromagnetic", "kind_of_order_is_decided_in_this_method": false}, "notes_on_the_results": {"notes": ["Spin–orbit coupling is added to the collinear state by second variation. In r²SCAN the spin moments within atomic spheres are Cr 2.79, Se2 −0.07, Se3 −0.09 μB.", "The easiest direction is [1 0 −0.12]. Spins along b cost 0.65 meV per magnetic atom more, and along [0.62 0 1], the hardest, 0.72. The barrier between the first two is K = 0.54 MJ/m³, to within about 0.05 from the k-points and how they are summed.", "In meV per magnetic atom, the energy along b less that along [1 0 −0.12] is made of +0.56 from spin–orbit coupling in second variation with smearing, +0.12 from removing the smearing and −0.02 from the dipolar fields between the atoms (without a sample's shape). Half the change in each element's spin–orbit energy is Pd +0.05, Cr −0.03, Se +0.40. That splits what two elements cause together equally between them, and would add up to the first part if second order were exact.", "Orbital moments are means over a site's atoms, projected on orthogonalised (Löwdin) atomic orbitals, in second variation, and positive where parallel to the atom's spin.", "The anisotropy field 2|K|/M would be 8.3 T and the hardness 5.00, but no field, magnetic hardness or energy product is given as a value where μ₀M is under 0.2 T.", "The dipolar part is summed over the spin density of the run without spin–orbit coupling. It leaves out each atom's field on itself, taking an atom to be all the points that lie nearest to it.", "In its projected form, r²SCAN sees the spin density only along the direction that is being tested, so a tilt of the spins away from that direction has no exchange field.", "The finest k-mesh has 1,920 points. The directions' energies are summed on it by tetrahedra, which have no smearing but converge more slowly with the k-mesh. The density, the spin and orbital moments and the elements' shares have a Gaussian smearing of 0.1 eV. The PAW data and the cutoff, of 528 eV, are the defaults of the DFT code.", "The remaining notes are on the crystal's structure and ground state.", "The magnetic order is undecided, since the lowest states are too close to rank with confidence."]}, "run_times": {"this_property": ["r²SCAN single point (9 atoms, 240 k-points, spin-polarised): 84 s on 8 vCPUs (Intel Xeon).", "NumPy and SciPy, dipolar sum over the spin density: 14 s on 8 vCPUs (Intel Xeon).", "r²SCAN single point with force-theorem magnetic anisotropy, continued from the converged state (9 atoms, 240 k-points, 1,920-point k-mesh for the non-self-consistent bands, spin-polarised): 15 min on 8 vCPUs (Intel Xeon).", "Together these used 2.3 vCPU-hours."]}}